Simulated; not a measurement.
{"formula": "AuSb2P", "space_group": "Pmm2", "property": "orbital make-up of the electronic states", "method": {"name": "r²SCAN, with Löwdin's projections of the states", "program": "our DFT code", "known_error": "In our tests on 61 crystals, our DFT code and VASP agreed within 0.05 eV on a centre and 1 point on a share nine times in ten, but another choice of orbitals often changes a share by 10 to 60% of itself, and typically moves a centre by 0.1 eV, or by 0.3 for an early metal's d and 0.7 for a metal's p."}, "notes": ["Our DFT code projects the states on free atoms' orbitals, made orthogonal by Löwdin's method, and our own script averages over energy, so counts and shares are approximate.", "A shell's centre is the mean energy of the middle 80% of its filled states, over all its element's atoms, and its marks are the means around their 10% and 90% points. Its count includes its share of the bonds, so a formally empty shell has one too.", "Energies are from the Fermi level, and states are counted down to −12 eV, or −17 for Sb 5s, Sb 5p and P 3p. A shell may have gaps between its marks, so its centre is a mean and needn't be a level. Weight in a distant band can pull a mark far out, and the centre too.", "Densities of states are of both spins, and are converged to about 5%, except beside narrow peaks and in dips. Those at the Fermi level are averaged over about 0.1 eV, so beside a steep edge they take in its tail.", "The rest of the states lies in shells that aren't named, such as most elements' outer s, or in no orbital, as between the atoms. Most metals' empty p shells aren't projected on, so their neighbours' counts and shares take in part of that weight.", "These states are calculated without spin–orbit coupling, which would split Au 5d and Sb 5p."], "values": {"filled_shells": {"Au 5d": {"electrons_per_atom": 9.6, "centre_eV": -4.97, "lower_mark_eV": -6.0, "upper_mark_eV": -3.5}, "Sb 5s": {"electrons_per_atom": 1.8, "centre_eV": -9.22, "lower_mark_eV": -12.5, "upper_mark_eV": -2.8}, "Sb 5p": {"electrons_per_atom": 3.1, "centre_eV": -3.71, "lower_mark_eV": -8.2, "upper_mark_eV": -0.8}, "P 3p": {"electrons_per_atom": 3.6, "centre_eV": -3.68, "lower_mark_eV": -8.7, "upper_mark_eV": -1.1}}, "states_at_the_fermi_level_per_eV_per_atom": 0.29, "mean_states_per_eV_per_atom_in_ranges_from_the_fermi_level": {"−1.5 to 0 eV": 0.39, "−0.3 to 0 eV": 0.3, "0 to 0.3 eV": 0.28, "0 to 1.5 eV": 0.4}, "shares_at_the_fermi_level_percent": {"Sb 5p": 59, "P 3p": 12, "Au 5d": 9, "Sb 5s": 7, "the rest": 12}, "states_at_the_fermi_level_per_eV_per_atom_of_its_element": {"Au 5d": 0.11, "Sb 5s": 0.039, "Sb 5p": 0.34, "P 3p": 0.14}}, "structure": {"cell": {"a": 3.83, "b": 5.61, "c": 4.29}, "sites": [["Au", "1a", 0, 0, 0], ["Sb", "1b", 0, 0.5, 0.0492], ["Sb", "1c", 0.5, 0, 0.5033], ["P", "1d", 0.5, 0.5, 0.4516]], "relaxed_in": "r²SCAN", "starting_structure": "a calculated one from the Alexandria database"}, "ground_state": {"method": "r²SCAN", "program": "our DFT code", "energy_above_hull_meV_per_atom": 101, "magnetic_order": "none"}, "notes_on_the_results": {"notes": ["Within 1.5 eV of the Fermi level the density of states, per eV and atom and averaged over about 0.1 eV, is highest (0.50) at the lower end of that range. Within 1.5 eV of the Fermi level it is lowest (0.28) at +0.10 eV."]}, "run_times": {"this_property": ["Our DFT code, r²SCAN single point with density of states (4 atoms, 504 k-points, 3,060-point k-mesh for the density of states): 46 s on 4 vCPUs (AMD EPYC)."]}}